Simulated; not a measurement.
{"formula": "Y2Zn2Al", "space_group": "Cmmm", "property": "orbital make-up of the electronic states", "method": {"name": "r²SCAN, with Löwdin's projections of the states", "program": "our DFT code", "known_error": "In our tests on 61 crystals, our DFT code and VASP agreed within 0.05 eV on a centre and 1 point on a share nine times in ten, but another choice of orbitals often changes a share by 10 to 60% of itself, and typically moves a centre by 0.1 eV, or by 0.3 for an early metal's d and 0.7 for a metal's p."}, "notes": ["Our DFT code projects the states on free atoms' orbitals, made orthogonal by Löwdin's method, and our own script averages over energy, so counts and shares are approximate.", "A shell's centre is the mean energy of the middle 80% of its filled states, over all its element's atoms, and its marks are the means around their 10% and 90% points. Its count includes its share of the bonds, so a formally empty shell has one too.", "In our tests against measurement (in arXiv:1505.05245 and arXiv:2007.11150), r²SCAN put the d states of Zn and Cd 1.6 to 3.2 eV too high.", "Energies are from the Fermi level, and states are counted down to −17 eV. A shell may have gaps between its marks, so its centre is a mean and needn't be a level. Weight in a distant band can pull a mark far out, and the centre too.", "Densities of states are of both spins, and are converged to about 5%, except beside narrow peaks and in dips. Those at the Fermi level are averaged over about 0.1 eV, so beside a steep edge they take in its tail.", "The rest of the states lies in shells that aren't named, such as most elements' outer s, or in no orbital, as between the atoms. Most metals' empty p shells aren't projected on, so their neighbours' counts and shares take in part of that weight.", "The d shell of Y is wide enough to take in part of the neighbours' states, so its weight in the filled states and at the Fermi level can be too high."], "structure": {"cell": {"a": 4.351, "b": 13.773, "c": 3.56}, "sites": [["Y", "4i", 0, 0.1213, 0], ["Zn", "4j", 0, 0.2992, 0.5], ["Al", "2c", 0.5, 0, 0.5]], "relaxed_in": "r²SCAN", "starting_structure": "a calculated one from the Alexandria database"}, "values": {"filled_shells": {"Y 4d": {"electrons_per_atom": 2.4, "centre_eV": -1.83, "lower_mark_eV": -5.3, "upper_mark_eV": -0.2}, "Zn 3d": {"electrons_per_atom": 9.9, "centre_eV": -7.35, "lower_mark_eV": -7.7, "upper_mark_eV": -7.0}, "Al 3p": {"electrons_per_atom": 2.6, "centre_eV": -1.97, "lower_mark_eV": -5.0, "upper_mark_eV": -0.5}}, "states_at_the_fermi_level_per_eV_per_atom": 0.73, "mean_states_per_eV_per_atom_in_ranges_from_the_fermi_level": {"−1.5 to 0 eV": 0.64, "−0.3 to 0 eV": 0.73, "0 to 0.3 eV": 0.72, "0 to 1.5 eV": 0.53}, "shares_at_the_fermi_level_percent": {"Y 4d": 67, "Al 3p": 13, "Zn 3d": 1, "the rest": 19}, "states_at_the_fermi_level_per_eV_per_atom_of_its_element": {"Y 4d": 1.22, "Zn 3d": 0.018, "Al 3p": 0.48}}, "ground_state": {"method": "r²SCAN", "program": "our DFT code", "energy_above_hull_meV_per_atom": 35, "magnetic_order": "none"}, "notes_on_the_results": {"notes": ["Within 1.5 eV of the Fermi level the density of states, per eV and atom and averaged over about 0.1 eV, is highest (0.76) at the upper end of that range. Within 1.5 eV of the Fermi level it is lowest (0.21) at +0.90 eV."]}, "run_times": {"this_property": ["Our DFT code, r²SCAN single point with density of states (5 atoms, 810 k-points, 4,608-point k-mesh for the density of states): 31 s on 16 vCPUs (Intel Xeon)."]}}